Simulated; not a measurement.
{"formula": "InSn3", "space_group": "Immm", "property": "electric field gradients and quadrupole couplings", "method": {"name": "r²SCAN", "program": "dft", "known_error": "In our tests on 74 crystals, 83 quadrupole couplings of various elements lay typically 10% from the measured ones, and within 25% four times in five, though small ones can be far off."}, "notes": ["The gradients are for atoms at rest. Vzz is the tensor's principal value of largest size. A coupling is the size of eQVzz/h, for the isotope's tabulated quadrupole moment Q (Stone, IAEA, INDC(NDS)-0833, 2021). A site's number counts its element's sites in the structure's order.", "Spin–orbit coupling is left out, which can move the gradients at and beside In and Sn. In our tests it moved some heavy elements' by next to nothing, and Bi's in Bi₂Se₃ by over half.", "The remaining notes are on the crystal's structure and ground state.", "r²SCAN puts grey tin, the reference for Sn, about 0.1 eV per atom too far below white tin, the metal (against the real difference in Mehl et al., arXiv:2010.07168). So a metal's formation energy can be about 0.1 eV too high for each Sn atom, as our fit to measured intermetallics also finds, with a wide scatter. That changes its energy above the hull only where elemental Sn is a competing phase."], "caution": "Some of these results are doubtful; see the notes after them.", "structure": {"cell": {"a": 3.241, "b": 5.546, "c": 12.102}, "sites": [["In", "2a", 0, 0, 0], ["Sn", "2c", 0.5, 0.5, 0], ["Sn", "4i", 0, 0, 0.2503]], "relaxed_in": "r²SCAN", "starting_structure": "a calculated one from the Alexandria database"}, "values": {"sites": {"In": {"Vzz_1e21_V_per_m2": -4.5, "asymmetry": 0.43, "Vzz_axis": "along c (towards a neighbouring Sn)", "isotope": "115In", "quadrupole_coupling_size_MHz": 84.0, "highest_NQR_line_MHz": 13.8}, "Sn1": {"Vzz_1e21_V_per_m2": -6.82, "asymmetry": 0.43}, "Sn2": {"Vzz_1e21_V_per_m2": -9.63, "asymmetry": 0.07}}}, "ground_state": {"method": "r²SCAN", "program": "dft", "energy_above_hull_meV_per_atom": 89, "magnetic_order": "none"}, "notes_on_the_results": {"notes": ["By Löwdin's projections, In's p orbital along the axis of Vzz holds 0.64 electrons, and the two across it 0.59 each on average. These counts move charge from anions to cations, so they compare only between sites with like neighbours, and to about 0.03 electron. In our tests an imbalance of under 0.2 electron followed the gradient poorly.", "At Sn1 and Sn2, a coarser mesh of k-points may change the gradient by up to a quarter, or by 0.04 × 10²¹ V/m² where it is small.", "The remaining notes are on the crystal's structure and ground state.", "The crystal's relaxation began in space group Imm2 with 4 atoms in the primitive cell, and ended within 0.03 Å of the higher symmetry of space group Immm."]}, "run_times": {"this_property": ["r²SCAN single point with electric field gradients, 2 runs (4 atoms): 18 s (3,645 k-points) and 40 s (10,000 k-points) on 16 vCPUs (Intel Xeon).", "r²SCAN single point (4 atoms, 1,920 k-points): 65 s on 4 vCPUs (Intel Xeon).", "Together these used 20 vCPU-minutes."]}}